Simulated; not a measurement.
{"formula": "InAlCrF6", "space_group": "C2", "property": "infrared spectrum", "method": {"name": "r²SCAN+U (U = 1 eV on Cr), from the harmonic vibrations at Γ and the Born charges, with those charges from Berry phases, and with the electronic permittivity in HSE06", "program": "dft", "known_error": "In our tests of r²SCAN on 200 measured infrared and Raman lines of 41 crystals, half of the frequencies were within 1.6% and nine in ten within 7%, soft ones worst, but no intensity was compared with a measurement; none of those tests was on a magnet."}, "notes": ["In our tests HSE06's electronic permittivity was 5% below the measured one in MnO, and 7 to 25% below PBEsol+U's in four oxides.", "By symmetry, the optical modes are 11A + 13B, seen in both Raman and infrared spectra.", "Only a few kinds of bond are examined in naming a mode's motion, so it may also stretch others.", "The lines are at their harmonic, transverse frequencies. Stability away from Γ wasn't calculated. Intensities are areas, averaged over directions and for a mole of the formula as it's written. A relative one has the largest as 100. Brackets give the direction of the field that is absorbed. Only the main shares of the kinetic energy are given.", "The remaining notes are on the crystal's structure and ground state.", "In our tests on five chlorides and bromides, the gap in r²SCAN with a U was up to 1.5 eV too narrow. We have tested no fluoride, whose gap may be several eV too narrow.", "r²SCAN+U can choose the wrong magnetic order, or give one to a crystal that really has none."], "caution": "Some of these results are doubtful; see the notes after them.", "structure": {"cell": {"a": 5.537, "b": 8.86, "c": 5.88, "beta": 91.19}, "sites": [["In", "2a", 0, 0, 0], ["Al", "2b", 0, 0.3226, 0.5], ["Cr", "2b", 0, 0.6607, 0.5], ["F", "4c", 0.1165, 0.4801, 0.6758], ["F", "4c", 0.1304, 0.189, 0.6928], ["F", "4c", 0.2144, 0.816, 0.6516]], "relaxed_in": "r²SCAN+U (U = 1 eV on Cr)", "starting_structure": "a calculated one from the Alexandria database"}, "values": {"infrared_active_lines": 24, "strongest_line_cm-1": 581, "its_intensity_km_per_mol": 510, "total_intensity_km_per_mol": 2735, "highest_polar_longitudinal_frequency_cm-1": 658, "lines": [{"frequency_cm-1": 57, "symmetry": "B (⊥ b)", "relative_intensity": 9, "raman_active": true, "kinetic_energy": "In 62%, F 24%"}, {"frequency_cm-1": 64, "symmetry": "B (⊥ b)", "relative_intensity": 23, "raman_active": true, "kinetic_energy": "In 61%, F 31%"}, {"frequency_cm-1": 66, "symmetry": "A (∥ b)", "relative_intensity": 7, "raman_active": true, "kinetic_energy": "In 62%, F 24%"}, {"frequency_cm-1": 96, "symmetry": "B (⊥ b)", "relative_intensity": 1, "raman_active": true, "kinetic_energy": "F 78%, Cr 20%", "motion": "turns AlF₆ groups"}, {"frequency_cm-1": 125, "symmetry": "B (⊥ b)", "relative_intensity": 6, "raman_active": true, "kinetic_energy": "F 97%", "motion": "turns AlF₆ groups"}, {"frequency_cm-1": 136, "symmetry": "A (∥ b)", "relative_intensity": 0, "raman_active": true, "kinetic_energy": "F 98%", "motion": "turns AlF₆ groups"}, {"frequency_cm-1": 149, "symmetry": "B (⊥ b)", "relative_intensity": 26, "raman_active": true, "kinetic_energy": "Cr 66%, F 26%", "motion": "stretches Cr–F"}, {"frequency_cm-1": 195, "symmetry": "A (∥ b)", "relative_intensity": 0, "raman_active": true, "kinetic_energy": "F 97%", "motion": "bends AlF₆ groups"}, {"frequency_cm-1": 222, "symmetry": "A (∥ b)", "relative_intensity": 5, "raman_active": true, "kinetic_energy": "F 94%", "motion": "bends AlF₆ groups"}, {"frequency_cm-1": 242, "symmetry": "B (⊥ b)", "relative_intensity": 6, "raman_active": true, "kinetic_energy": "F 85%", "motion": "bends AlF₆ groups"}, {"frequency_cm-1": 290, "symmetry": "A (∥ b)", "relative_intensity": 17, "raman_active": true, "kinetic_energy": "F 79%, Cr 20%", "motion": "bends AlF₆ groups"}, {"frequency_cm-1": 290, "symmetry": "B (⊥ b)", "relative_intensity": 16, "raman_active": true, "kinetic_energy": "F 64%, Cr 23%"}, {"frequency_cm-1": 337, "symmetry": "A (∥ b)", "relative_intensity": 0, "raman_active": true, "kinetic_energy": "F 82%", "motion": "stretches Al–F antisymmetrically"}, {"frequency_cm-1": 339, "symmetry": "B (⊥ b)", "relative_intensity": 2, "raman_active": true, "kinetic_energy": "F 97%"}, {"frequency_cm-1": 348, "symmetry": "B (⊥ b)", "relative_intensity": 4, "raman_active": true, "kinetic_energy": "F 99%"}, {"frequency_cm-1": 378, "symmetry": "B (⊥ b)", "relative_intensity": 14, "raman_active": true, "kinetic_energy": "F 75%, Al 22%", "motion": "bends AlF₆ groups"}, {"frequency_cm-1": 380, "symmetry": "A (∥ b)", "relative_intensity": 0, "raman_active": true, "kinetic_energy": "F 78%"}, {"frequency_cm-1": 431, "symmetry": "A (∥ b)", "relative_intensity": 42, "raman_active": true, "kinetic_energy": "F 83%", "motion": "bends AlF₆ groups"}, {"frequency_cm-1": 461, "symmetry": "B (⊥ b)", "relative_intensity": 47, "raman_active": true, "kinetic_energy": "F 75%, Cr 22%", "motion": "stretches Cr–F"}, {"frequency_cm-1": 465, "symmetry": "A (∥ b)", "relative_intensity": 40, "raman_active": true, "kinetic_energy": "F 87%", "motion": "bends AlF₆ groups"}, {"frequency_cm-1": 514, "symmetry": "A (∥ b)", "relative_intensity": 3, "raman_active": true, "kinetic_energy": "F 92%", "motion": "stretches Al–F"}, {"frequency_cm-1": 530, "symmetry": "B (⊥ b)", "relative_intensity": 89, "raman_active": true, "kinetic_energy": "Al 62%, F 35%", "motion": "stretches Al–F antisymmetrically"}, {"frequency_cm-1": 581, "symmetry": "B (⊥ b)", "relative_intensity": 100, "raman_active": true, "kinetic_energy": "Al 60%, F 39%", "motion": "stretches Al–F antisymmetrically"}, {"frequency_cm-1": 585, "symmetry": "A (∥ b)", "relative_intensity": 79, "raman_active": true, "kinetic_energy": "Al 50%, F 48%", "motion": "stretches Al–F antisymmetrically"}]}, "ground_state": {"method": "r²SCAN+U", "program": "dft", "energy_above_hull_meV_per_atom": 105, "magnetic_order": "ferromagnetic", "kind_of_order_is_decided_in_this_method": false}, "notes_on_the_results": {"notes": ["The second strongest line, at 530 cm⁻¹, is 89% as strong as the strongest, so a small error could make them change places.", "The Born charges, as means over directions and each element's atoms, are 1.72 for In, 3.00 for Al, 2.21 for Cr and −1.16 for F. A line's dipole needn't follow from the mean Born charges, since their principal values run from 1.33 to 2.34 for In and from −1.86 to −0.61 for F.", "The remaining notes are on the crystal's structure and ground state.", "The magnetic order is undecided, since the lowest states are too close to rank with confidence.", "The gap depends on the order: in r²SCAN+U and on the same k-points, another state, with opposed spins and no net moment, has a gap that is 0.07 eV wider."]}, "run_times": {"this_property": ["r²SCAN+U finite-difference Γ-point phonons with their ground state (9 atoms, 5×5×5 k-mesh, spin-polarised): 2.4 min on 16 vCPUs (AMD EPYC).", "r²SCAN+U single point with Berry-phase polarisation, 7 runs (9 atoms, 180 k-points, spin-polarised): 22 to 33 s each on 4 vCPUs, summing to 3.3 min.", "r²SCAN+U single point with Berry-phase polarisation, 24 runs (9 atoms, 180 k-points, spin-polarised): 9 to 27 s each on 16 vCPUs, summing to 5.7 min.", "HSE06 single point (9 atoms, 32 k-points, spin-polarised): 68 s on 16 vCPUs (AMD EPYC).", "HSE06 DFPT permittivity and Born charges with their ground state (9 atoms, 32 k-points, further k-points of its own for the field's response, spin-polarised): 2.0 min on 16 vCPUs (AMD EPYC).", "Together these used 3.2 vCPU-hours."]}}